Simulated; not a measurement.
{"formula": "ZnGa3Al12", "space_group": "P4/mmm", "property": "relaxed structure and formation energy", "method": {"name": "r²SCAN", "program": "dft", "known_error": "On alloys and other crystals with few anions or none in our tests, it missed measured formation enthalpies by 0.05 eV per atom and volumes by 1.5% on average. Its competing phases and elements may have used any of our builds. Put on one zero, their energies agreed within 0.13 meV per atom in nine of ten, but about one magnetic run in fifty ended in another state."}, "notes": ["A learned potential took the relaxation's first steps, and DFT finished it. No distortion of lower symmetry was looked for, except any that an order of spins or orbitals brings, so the crystal may be unstable against one.", "The hull is built from a list of measured and predicted phases of these elements, in the same method. Most of those were relaxed by a learned potential and then loosely by DFT, which in a few left the potential's cell as it was.", "The states at the Fermi level are averaged over about 0.1 eV.", "A label such as Ga1 counts that element's sites, in the structure's order.", "The formation energy is relative to hcp Zn, α-Ga and fcc Al.", "Our list of phases has no other structure of this formula, so none was compared."], "structure": {"cell": {"a": 3.999, "c": 15.994}, "sites": [["Zn", "1a", 0, 0, 0], ["Ga", "1b", 0, 0, 0.5], ["Ga", "2g", 0, 0, 0.2495], ["Al", "1c", 0.5, 0.5, 0], ["Al", "1d", 0.5, 0.5, 0.5], ["Al", "2h", 0.5, 0.5, 0.2487], ["Al", "4i", 0, 0.5, 0.1226], ["Al", "4i", 0, 0.5, 0.3746]], "relaxed_in": "r²SCAN", "before_relaxation": {"source": "a calculated one from the Alexandria database", "space_group": "P4/mmm", "cell": {"a": 4.067, "c": 16.16}, "sites": [["Zn", "1a", 0, 0, 0], ["Ga", "1b", 0, 0, 0.5], ["Ga", "2g", 0, 0, 0.2487], ["Al", "1c", 0.5, 0.5, 0], ["Al", "1d", 0.5, 0.5, 0.5], ["Al", "2h", 0.5, 0.5, 0.2479], ["Al", "4i", 0, 0.5, 0.1229], ["Al", "4i", 0, 0.5, 0.3742]]}}, "values": {"formation_energy_eV_per_atom": 0.051, "energy_above_hull_meV_per_atom": 51, "cohesive_energy_eV_per_atom": 3.27, "band_gap_eV": 0.0, "states_at_fermi_level_per_eV_per_atom": 0.35, "unenhanced_sommerfeld_coefficient_mJ_per_K2_per_mol_of_atoms": 0.83, "density_g_per_cm3": 3.88, "volume_Å3_per_atom": 15.99, "magnetic_order": "none", "dimensions_of_bonding": 3, "is_polar": false, "nearest_neighbours_Å": {"Al–Al": 2.8, "Zn–Al": 2.8, "Ga–Al": 2.83}, "neighbours": {"Zn": "12 Al (8 at 2.80 and 4 at 2.83 Å) [cuboctahedron]", "Ga1 and Ga2": "12 Al at 2.83 to 2.85 Å [cuboctahedron]", "Al1": "8 Al at 2.80 Å and 4 Zn at 2.83 Å [cuboctahedron]", "Al2, Al3 and Al5": "4 Ga at 2.83 Å and 8 Al at 2.83 to 2.84 Å [cuboctahedron]", "Al4": "2 Zn at 2.80 Å, 8 Al (2 at 2.80, 4 at 2.83 and 2 at 2.84 Å) and 2 Ga at 2.85 Å [cuboctahedron]"}, "shortest_distances_of_other_pairs_Å": {"Zn–Ga": 3.99, "Zn–Zn": 4.0, "Ga–Ga": 4.0}, "lowest_mixture_of_other_formulas": [{"formula": "Al", "share_of_atoms": 0.75}, {"formula": "Ga", "share_of_atoms": 0.188}, {"formula": "Zn", "share_of_atoms": 0.062}], "energy_above_that_mixture_meV_per_atom": 51}, "notes_on_the_results": {"notes": ["No moments survive from a start with parallel spins."]}, "run_times": {"relaxation_and_ground_state": ["The learned potential PET-MAD, first guess at the structure, which DFT may not use (16 atoms): 10 s on 4 vCPUs (AMD EPYC).", "r²SCAN single point, 2 runs (16 atoms): 9 s (243 k-points, light settings) and 13 s (32 k-points, spin-polarised) on 4 vCPUs (AMD EPYC).", "r²SCAN single point, 2 runs (16 atoms): 9 s (243 k-points, spin-polarised, light settings) and 13 s (864 k-points) on 16 vCPUs (AMD EPYC).", "r²SCAN relaxation, 2 runs (16 atoms): 14 s (243 k-points, 9 steps) and 18 s (864 k-points, 5 steps) on 16 vCPUs (AMD EPYC).", "r²SCAN single point with band energies (16 atoms, 196 k-points, bands at 111 k-points): 11 s on 16 vCPUs (AMD EPYC).", "Together these used 19 vCPU-minutes."]}}